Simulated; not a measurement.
{"formula": "Sr3TeSe2", "space_group": "Immm", "property": "orbital make-up of the electronic states", "method": {"name": "r²SCAN+rVV10, with Löwdin's projections of the states", "program": "our DFT code", "known_error": "In our tests on 61 crystals, our DFT code and VASP agreed within 0.05 eV on a centre and 1 point on a share nine times in ten, but another choice of orbitals often changes a share by 10 to 60% of itself, and typically moves a centre by 0.1 eV, or by 0.3 for an early metal's d and 0.7 for a metal's p."}, "notes": ["Our DFT code projects the states on free atoms' orbitals, made orthogonal by Löwdin's method, and our own script averages over energy, so counts and shares are approximate.", "A shell's centre is the mean energy of the middle 80% of its filled states, over all its element's atoms, and its marks are the means around their 10% and 90% points. Its count includes its share of the bonds, so a formally empty shell has one too.", "Energies are from the valence-band top, and states are counted down to −17 eV. A shell may have gaps between its marks, so its centre is a mean and needn't be a level. Weight in a distant band can pull a mark far out, and the centre too.", "The shares of the highest filled and the lowest empty state are means over any states that are degenerate with them. Those within 0.3 eV can differ, since a flatter band nearby can outweigh that state.", "The rest of the states lies in shells that aren't named, such as most elements' outer s, or in no orbital, as between the atoms. Most metals' empty p shells aren't projected on, so their neighbours' counts and shares take in part of that weight.", "The empty d shell of Sr is projected on for the shares, and not for the counts.", "The d shell of Sr is wide enough to take in part of the neighbours' states, so its weight in the filled states can be too high.", "These states are calculated without spin–orbit coupling, which would split Se 4p and Te 5p.", "The remaining notes are on the crystal's structure and ground state.", "The gap in r²SCAN+rVV10 is typically 20 to 30% too narrow, by our tests.", "With spin–orbit coupling a gap in r²SCAN+rVV10 is usually too narrow, so it needn't be nearer the real one than the gap without."], "caution": "The crystal's structure or ground state is in some doubt; see the notes after the results.", "values": {"filled_shells": {"Te 5s": {"electrons_per_atom": 1.8, "centre_eV": -9.66, "lower_mark_eV": -9.8, "upper_mark_eV": -9.5}, "Te 5p": {"electrons_per_atom": 5.5, "centre_eV": -1.21, "lower_mark_eV": -2.3, "upper_mark_eV": -0.5}, "Se 4p": {"electrons_per_atom": 5.5, "centre_eV": -1.48, "lower_mark_eV": -2.3, "upper_mark_eV": -0.9}}, "shares_within_0.3_eV_of_the_valence_band_top_percent": {"Te 5p": 55, "Se 4p": 38, "Sr 4d": 6, "the rest": 1}, "shares_within_0.3_eV_of_the_conduction_band_bottom_percent": {"Sr 4d": 95, "Se 4p": 1, "Te 5p": 1, "the rest": 3}, "shares_of_the_highest_filled_state_percent": {"Te 5p": 63, "Se 4p": 34, "Sr 4d": 2, "the rest": 1}, "shares_of_the_lowest_empty_state_percent": {"Sr 4d": 98, "the rest": 2}}, "structure": {"cell": {"a": 4.504, "b": 6.409, "c": 13.557}, "sites": [["Sr", "2a", 0, 0, 0], ["Sr", "4i", 0, 0, 0.3231], ["Te", "2d", 0.5, 0, 0.5], ["Se", "4j", 0.5, 0, 0.1651]], "relaxed_in": "r²SCAN+rVV10", "starting_structure": "a calculated one from the Alexandria database"}, "ground_state": {"method": "r²SCAN+rVV10", "program": "our DFT code", "energy_above_hull_meV_per_atom": 22, "magnetic_order": "none"}, "notes_on_the_results": {"notes": ["The remaining notes are on the crystal's structure and ground state.", "Another structure of this formula, one from OQMD in space group P-3m1, lies 7 meV per atom below the crystal."]}, "run_times": {"this_property": ["Our DFT code, r²SCAN+rVV10 single point with density of states, 2 runs (6 atoms, 6×6×6 k-mesh, 13×13×13 k-mesh for the density of states): 25 to 26 s each on 16 vCPUs (AMD EPYC).", "Of these, the runs added for the analysis of the shells (methods run: r²SCAN+rVV10) used 6.7 vCPU-minutes.", "Of these, the runs added for the analysis of the band edges (methods run: r²SCAN+rVV10) used 6.9 vCPU-minutes.", "A calculation may also rest on runs that weren't added for it."]}}